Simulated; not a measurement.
{"formula": "Mg4Pt15Sn", "space_group": "P4/mmm", "property": "Mössbauer parameters", "of": {"nucleus": "119Sn"}, "method": {"name": "r²SCAN", "program": "dft", "known_error": "In our tests its isomer shifts missed 27 measured ones by 0.12 mm/s on average, and its splittings were typically a quarter off, and too large for tin(II)."}, "notes": ["The parameters are for atoms at rest. Velocities are for the γ ray of 23.87 keV. The splitting has the sign of eQVzz, for the excited level's tabulated quadrupole moment Q of −132 mb (Stone, IAEA, INDC(NDS)-0833, 2021).", "The isomer shift is against CaSnO₃ or SnO₂, from the density at the nucleus by a straight line that is fitted to the measured shifts of 27 sites. How well it ranks similar crystals hasn't been tested.", "Spin–orbit coupling is left out, which can move the gradients at and beside Pt and Sn. In our tests it moved some heavy elements' by next to nothing, and Bi's in Bi₂Se₃ by over half."], "values": {"sites": {"Sn": {"isomer_shift_mm_per_s": 1.51, "quadrupole_splitting_mm_per_s": -0.19, "Vzz_1e21_V_per_m2": 2.31, "asymmetry": 0, "Vzz_axis": "along c"}}}, "structure": {"cell": {"a": 3.945, "c": 19.762}, "sites": [["Mg", "2g", 0, 0, 0.2037], ["Mg", "2g", 0, 0, 0.4009], ["Pt", "1c", 0.5, 0.5, 0], ["Pt", "2e", 0, 0.5, 0.5], ["Pt", "2h", 0.5, 0.5, 0.2032], ["Pt", "2h", 0.5, 0.5, 0.401], ["Pt", "4i", 0, 0.5, 0.1047], ["Pt", "4i", 0, 0.5, 0.3022], ["Sn", "1a", 0, 0, 0]], "relaxed_in": "r²SCAN", "starting_structure": "a guess, made by putting other elements into another crystal's structure, and relaxing or resizing it with learned potentials"}, "ground_state": {"method": "r²SCAN", "program": "dft", "energy_above_hull_meV_per_atom": 2, "magnetic_order": "none"}, "notes_on_the_results": {"notes": ["By Löwdin's projections, Sn's valence shell holds 1.49 s and 2.63 p electrons, of which the p orbital along the axis of Vzz holds 0.88 electrons, and the two across it 0.87 each on average. These counts move charge from anions to cations, so they compare only between sites with like neighbours, and to about 0.03 electron. In our tests an imbalance of under 0.2 electron followed the gradient poorly. In a few test crystals an s electron was worth about +3.6 mm/s of shift, and a p electron −0.4."]}, "run_times": {"this_property": ["r²SCAN single point with electric field gradients, 2 runs (20 atoms): 20 s (324 k-points) and 33 s (676 k-points) on 16 vCPUs (Intel Xeon).", "r²SCAN single point (20 atoms, 864 k-points): 68 s on 16 vCPUs (Intel Xeon).", "Together these used 32 vCPU-minutes."]}}